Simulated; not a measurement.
{"formula": "CaLaCu2", "space_group": "P2_1/m", "property": "relaxed structure and formation energy", "method": {"name": "r²SCAN", "program": "dft", "known_error": "On alloys and other crystals with few anions or none in our tests, it missed measured formation enthalpies by 0.05 eV per atom and volumes by 1.5% on average. Its competing phases and elements may have used any of our builds. Put on one zero, their energies agreed within 0.13 meV per atom in nine of ten, but about one magnetic run in fifty ended in another state."}, "notes": ["A learned potential took the relaxation's first steps, and DFT finished it. No distortion of lower symmetry was looked for, except any that an order of spins or orbitals brings, so the crystal may be unstable against one.", "The hull is built from a list of measured and predicted phases of these elements, in the same method. Most of those were relaxed by a learned potential and then loosely by DFT, which in a few left the potential's cell as it was.", "In our tests the cohesive energies of 22 transition metals missed by 0.4 eV per atom on average, and a compound carries its elements' errors in proportion.", "The states at the Fermi level are averaged over about 0.1 eV.", "A label such as Cu1 counts that element's sites, in the structure's order.", "The formation energy is relative to fcc Ca, double hcp La and fcc Cu."], "structure": {"cell": {"a": 5.859, "b": 4.364, "c": 7.666, "beta": 93.96}, "sites": [["Ca", "2e", 0.1314, 0.25, 0.1803], ["La", "2e", 0.3612, 0.25, 0.6843], ["Cu", "2e", 0.6022, 0.25, 0.034], ["Cu", "2e", 0.8891, 0.25, 0.5251]], "relaxed_in": "r²SCAN", "before_relaxation": {"source": "a guess, made by putting other elements into another crystal's structure, and relaxing or resizing it with learned potentials", "space_group": "P2_1/m", "cell": {"a": 5.805, "b": 4.406, "c": 7.56, "beta": 93.48}, "sites": [["Ca", "2e", 0.1325, 0.25, 0.1806], ["La", "2e", 0.3639, 0.25, 0.6839], ["Cu", "2e", 0.6041, 0.25, 0.0386], ["Cu", "2e", 0.8842, 0.25, 0.5245]]}}, "values": {"formation_energy_eV_per_atom": -0.142, "energy_above_hull_meV_per_atom": 4, "cohesive_energy_eV_per_atom": 3.59, "band_gap_eV": 0.0, "states_at_fermi_level_per_eV_per_atom": 0.63, "unenhanced_sommerfeld_coefficient_mJ_per_K2_per_mol_of_atoms": 1.49, "density_g_per_cm3": 5.2, "volume_Å3_per_atom": 24.44, "magnetic_order": "none", "dimensions_of_bonding": 3, "is_polar": false, "nearest_neighbours_Å": {"Cu–Cu": 2.53, "La–Cu": 2.94, "Ca–Cu": 3.05}, "neighbours": {"Ca": "7 Cu at 3.05 to 3.22 Å, 2 Ca at 3.77 Å and 4 La (2 at 3.78 and 2 at 3.82 Å)", "La": "7 Cu at 2.94 to 3.40 Å, 6 Ca at 3.78 to 4.12 Å and 2 La at 4.00 Å", "Cu1": "2 Cu at 2.53 Å (119° apart), 3 La (1 at 2.94 and 2 at 3.07 Å) and 4 Ca (1 at 3.05, 2 at 3.20 and 1 at 3.22 Å)", "Cu2": "2 Cu at 2.58 Å (115° apart), 4 La (1 at 2.95, 2 at 3.03 and 1 at 3.40 Å) and 3 Ca (1 at 3.09 and 2 at 3.15 Å)"}, "lowest_mixture_of_other_formulas": [{"formula": "LaCu2", "space_group": "P6/mmm", "share_of_atoms": 0.75, "formation_energy_eV_per_atom": -0.195, "structure_is_from": "the Materials Project"}, {"formula": "Ca", "share_of_atoms": 0.25}], "energy_above_that_mixture_meV_per_atom": 4}, "notes_on_the_results": {"notes": ["Learned potentials relaxed some other structures of this formula and put them higher, and DFT didn't calculate them, so one may still be lower. The nearest are in space groups Amm2, P6_3/mmc and Fm-3m, and are estimated to lie about 15, 45 and 50 meV per atom higher.", "The relaxed crystal is itself among the listed phases, one built by analogy with a form of LaEuCu₂.", "No lower state came from starting with parallel or opposed spins."]}, "run_times": {"relaxation_and_ground_state": ["The learned potential PET-MAD, first guess at the structure, which DFT may not use (8 atoms): 15 s on 4 vCPUs (AMD EPYC).", "r²SCAN single point, 9 runs (8 atoms): from 13 s (160 k-points, light settings) to 55 s (168 k-points, spin-polarised, light settings) on 4 vCPUs (AMD EPYC), summing to 4.1 min.", "r²SCAN single point, 5 runs: from 12 s (8 atoms, 480 k-points) to 52 s (16 atoms, 80 k-points, spin-polarised, light settings) on 16 vCPUs (AMD EPYC), summing to 2.7 min.", "r²SCAN relaxation (8 atoms, 200 k-points, 6 steps): 14 s on 16 vCPUs (AMD EPYC).", "r²SCAN single point with band energies (8 atoms, 240 k-points, bands at 324 k-points): 16 s on 16 vCPUs (AMD EPYC).", "Together these used 69 vCPU-minutes."]}}